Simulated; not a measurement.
{"formula": "IrPdZnSn", "space_group": "I-4m2", "property": "Mössbauer parameters", "of": {"nucleus": "119Sn"}, "method": {"name": "r²SCAN", "program": "dft", "known_error": "In our tests its isomer shifts missed 27 measured ones by 0.12 mm/s on average, and its splittings were typically a quarter off, and too large for tin(II)."}, "notes": ["The parameters are for atoms at rest. Velocities are for the γ ray of 23.87 keV. The splitting has the sign of eQVzz, for the excited level's tabulated quadrupole moment Q of −132 mb (Stone, IAEA, INDC(NDS)-0833, 2021).", "The isomer shift is against CaSnO₃ or SnO₂, from the density at the nucleus by a straight line that is fitted to the measured shifts of 27 sites. How well it ranks similar crystals hasn't been tested.", "Spin–orbit coupling is left out, which can move the gradients at and beside Ir and Sn. In our tests it moved some heavy elements' by next to nothing, and Bi's in Bi₂Se₃ by over half."], "structure": {"cell": {"a": 4.158, "c": 7.194}, "sites": [["Ir", "2a", 0, 0, 0], ["Pd", "2b", 0, 0, 0.5], ["Zn", "2c", 0, 0.5, 0.25], ["Sn", "2d", 0, 0.5, 0.75]], "relaxed_in": "r²SCAN", "starting_structure": "a calculated one from the Alexandria database"}, "values": {"sites": {"Sn": {"isomer_shift_mm_per_s": 1.23, "quadrupole_splitting_mm_per_s": 0.5, "Vzz_1e21_V_per_m2": -6.03, "asymmetry": 0, "Vzz_axis": "along c"}}}, "ground_state": {"method": "r²SCAN", "program": "dft", "energy_above_hull_meV_per_atom": 111, "magnetic_order": "none"}, "notes_on_the_results": {"notes": ["By Löwdin's projections, Sn's valence shell holds 1.39 s and 3.04 p electrons, of which the p orbital along the axis of Vzz holds 1.03 electrons, and the two across it 1.00 each on average. These counts move charge from anions to cations, so they compare only between sites with like neighbours, and to about 0.03 electron. In our tests an imbalance of under 0.2 electron followed the gradient poorly. In a few test crystals an s electron was worth about +3.6 mm/s of shift, and a p electron −0.4."]}, "run_times": {"this_property": ["r²SCAN single point with electric field gradients (4 atoms, 16,384 k-points): 19 s on 16 vCPUs (AMD EPYC).", "r²SCAN single point with electric field gradients (4 atoms, 6,400 k-points): 55 s on 4 vCPUs (Intel Xeon).", "r²SCAN single point (4 atoms, 3,456 k-points): 49 s on 4 vCPUs (Intel Xeon).", "Together these used 12 vCPU-minutes."]}}